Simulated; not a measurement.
{"formula": "W2O3(PO4)2", "space_group": "Pnma", "property": "refractive index and optical absorption", "method": {"name": "r²SCAN by independent particles, moved to HSE06's gap, without excitons, local fields, phonons or spin–orbit coupling", "program": "dft", "known_error": "In our tests on 54 crystals with direct gaps over 1.2 eV, it missed the refractive index measured below the gap by 3% on average, while Abbe numbers were about a quarter too high, and absorption near the edge was often only half the measured."}, "notes": ["If p, d or f levels of W form a band edge, spin–orbit coupling mixes them, which can brighten a weak or forbidden transition, though not one that parity forbids.", "The onsets share the error of HSE06's gap. In our tests on 25 oxides of early transition metals to which it gave 2 to 4 eV, HSE06 missed the measured gap, mostly an edge of absorption, by 0.4 eV on average, and was usually too wide.", "Coordinates of k are in the reciprocal axes of the conventional cell.", "The remaining notes are on the crystal's structure and ground state.", "The gap in r²SCAN is typically 20 to 30% too narrow, by our tests."], "values": {"refractive_index_at_long_wavelengths": 1.91, "electronic_permittivity": 3.65, "refractive_index_at_589_nm": 1.96, "refractive_index_at_589_nm_by_polarisation": {"along a": 1.96, "along b": 1.93, "along c": 1.99}, "birefringence_at_long_wavelengths": 0.059, "birefringence_at_589_nm": 0.06, "abbe_number": 24, "onset_of_direct_absorption_at_1_per_μm_eV": 4.13, "onset_above_band_gap_eV": 0.15, "onset_of_direct_absorption_at_10_per_μm_eV": 4.55, "direct_absorption_at_589_nm_per_μm": 0, "efficiency_of_an_ideal_solar_cell_0.5_μm_thick_by_direct_absorption_percent": 0.0}, "structure": {"cell": {"a": 15.841, "b": 6.256, "c": 8.019}, "sites": [["W", "4c", 0.0606, 0.25, 0.2356], ["W", "4c", 0.1975, 0.25, 0.597], ["P", "4c", 0.2449, 0.25, 0.003], ["P", "4c", 0.4153, 0.25, 0.5915], ["O", "4c", 0.1043, 0.25, 0.6985], ["O", "4c", 0.1525, 0.25, 0.0399], ["O", "4c", 0.157, 0.25, 0.376], ["O", "4c", 0.2617, 0.25, 0.8148], ["O", "4c", 0.3278, 0.25, 0.5176], ["O", "4c", 0.4813, 0.25, 0.453], ["O", "4c", 0.4881, 0.25, 0.1097], ["O", "8d", 0.0683, 0.5556, 0.206], ["O", "8d", 0.2095, 0.556, 0.5818]], "relaxed_in": "r²SCAN", "starting_structure": "a calculated one from the Materials Project"}, "ground_state": {"method": "r²SCAN", "program": "dft", "energy_above_hull_meV_per_atom": 0, "magnetic_order": "none"}, "notes_on_the_results": {"notes": ["Every transition is moved up by 1.09 eV, which makes the least direct gap 4.11 eV, as in HSE06. The band gap in HSE06 is 3.98 eV, and without phonons nothing is absorbed between the two.", "The transition across r²SCAN's least direct gap, at a point near k = (0, 0.25, 0), is forbidden or nearly so: its Kane energy 2|p|²/m is under 0.01 eV. The first transition at that point whose mean Kane energy is 1 eV or more lies 1.41 eV higher.", "The polarisations' onsets lie close together: their spread, from where one reaches 1 per μm to where all do, is 0.02 eV.", "Up to 11 eV, the mean ε₂, smoothed, has peaks of 2.4 at 5.0 eV and 5.6 at 6.6 eV."]}, "run_times": {"this_property": ["HSE06 single point with band energies (60 atoms, 8 k-points, bands at 6 k-points): 57 s on 32 vCPUs (AMD EPYC).", "r²SCAN single point with independent-particle optics, 2 runs (60 atoms, 24 k-points): 43 s (1 k-point for the optics, 132 empty bands) and 16 min (212 empty bands) on 16 vCPUs (AMD EPYC).", "Together these used 5.1 vCPU-hours."]}}